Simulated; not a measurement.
{"formula": "YMgInTe3", "space_group": "Cmcm", "property": "lattice thermal conductivity", "of": {"temperature_K": 300}, "method": {"name": "harmonic phonons by finite displacements in r²SCAN+rVV10", "program": "Our DFT code for the forces and phonopy 4.13 for the interpolation, with our own scripts for the force constants and sums", "known_error": "In our tests of r²SCAN, 11 of 136 crystals with a measured structure had an imaginary mode, and in 7 crystals whose lowest mode was at 20i to 73i cm⁻¹, VASP's lay within 9 cm⁻¹ of it."}, "notes": ["Wavevectors q are in the reciprocal axes of the conventional cell. After ≡ comes the shortest equivalent one.", "The values leave out spin–orbit coupling.", "The remaining notes are on the crystal's structure and ground state.", "The gap in r²SCAN+rVV10 is typically 20 to 30% too narrow, by our tests."], "caution": "Some of these results are doubtful; see the notes after them.", "values": {"conductivity_W_per_m_K": null}, "structure": {"cell": {"a": 4.444, "b": 14.933, "c": 11.675}, "sites": [["Y", "4a", 0, 0, 0], ["Mg", "4c", 0, 0.4628, 0.25], ["In", "4c", 0, 0.7542, 0.25], ["Te", "4c", 0, 0.0774, 0.25], ["Te", "8f", 0, 0.3616, 0.0539]], "relaxed_in": "r²SCAN+rVV10", "starting_structure": "a calculated one from the Open Quantum Materials Database"}, "ground_state": {"method": "r²SCAN+rVV10", "program": "our DFT code", "energy_above_hull_meV_per_atom": 65, "magnetic_order": "none"}, "notes_on_the_results": {"notes": ["No conductivity was calculated, since the Boltzmann equation needs every phonon to be real.", "There are imaginary modes at 3 of the 6 wavevectors that were calculated. The lowest calculated mode is 15i cm⁻¹ at the zone-boundary point q = (1, 0, 0) ≡ (0, 1, 0). It has 44% of its kinetic energy on Te, 43% on In and 11% on Y, and moves the atoms mostly along c. In moves furthest. So the crystal would probably distort at 0 K, unless zero-point motion prevents it. Heat can make such a structure stable, which harmonic phonons can't show."]}, "run_times": {"this_property": ["Our DFT code, r²SCAN+rVV10 single point (12 atoms, 96 k-points): 25 s on 4 vCPUs (AMD EPYC).", "Our DFT code, r²SCAN+rVV10 single point, 54 runs: from 12 s (12 atoms, 96 k-points) to 43 s (24 atoms, 48 k-points) on 16 vCPUs, summing to 26 min.", "Our DFT code, r²SCAN DFPT permittivity and Born charges with their ground state (12 atoms, 48 k-points, further k-points of its own for the field's response): 48 s on 16 vCPUs (AMD EPYC).", "phonopy, phonon spectrum and thermal properties from given force constants (12 atoms): 3 s on 4 vCPUs (AMD EPYC).", "phonopy, phonon density of states from given force constants (12 atoms): 2 s on 4 vCPUs (AMD EPYC).", "Together these used 7.3 vCPU-hours."]}}